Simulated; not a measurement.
{"formula": "CsNa2NbO4", "space_group": "I-42m", "property": "effective masses", "method": {"name": "r²SCAN without spin–orbit coupling or phonons, as the bare bands' conductivity masses, averaged over each edge's carriers at 300 K", "program": "The DFT code and BoltzTraP2 26.3.1", "known_error": "We have no test on bands as narrow as its holes', whose masses depend strongly on the functional, and whose real carriers often hop as small polarons, while in our tests the electrons' masses of 12 semiconductors were 8% off HSE06's."}, "notes": ["A carrier's mass is the harmonic mean over directions.", "The distance to the next band is the least at one k-point, among the states within 0.1 eV of the edge.", "Coordinates of k are in the reciprocal axes of the conventional cell.", "The remaining notes are on the crystal's structure and ground state.", "In a wide-gap oxide of Ti, V, Nb, Ta, Mo or W, the gap in r²SCAN is typically 0 to 15% below the measured edge of absorption, by our tests."], "caution": "Some of these results are doubtful; see the notes after them.", "values": {"electron_mass_mₑ": 0.63, "electron_masses_by_direction_mₑ": {"in the ab plane": 0.61, "along c": 0.68}, "electron_density_of_states_mass_mₑ": 0.63, "effective_density_of_conduction_states_at_300_K_per_cm3": 1.3e+19, "conduction_bottom_at": "Γ", "distance_to_the_next_conduction_band_eV": 1.47, "hole_mass_mₑ": 3.1, "hole_masses_by_direction_mₑ": {"in the ab plane": 2.6, "along c": 4.8}, "hole_density_of_states_mass_mₑ": 10, "effective_density_of_valence_states_at_300_K_per_cm3": 8.2e+20, "valence_top_at": "zone-boundary point k = (0.5, 0.5, 0)", "distance_to_the_next_valence_band_eV": 0.0}, "structure": {"cell": {"a": 6.006, "c": 7.944}, "sites": [["Cs", "2a", 0, 0, 0], ["Na", "4d", 0, 0.5, 0.25], ["Nb", "2b", 0, 0, 0.5], ["O", "8i", 0.1768, 0.1768, 0.3624]], "relaxed_in": "r²SCAN", "starting_structure": "a calculated one from the Alexandria database"}, "ground_state": {"method": "r²SCAN", "program": "dft", "energy_above_hull_meV_per_atom": 44, "magnetic_order": "none"}, "notes_on_the_results": {"notes": ["With spin–orbit coupling the valence top is at Γ, so the holes' masses may differ from these."]}, "run_times": {"this_property": ["r²SCAN single point with band energies, 2 runs (8 atoms, 75 k-points): 5 s (bands at 1 k-point) and 11 s (bands at 40 k-points) on 4 vCPUs (Intel Xeon).", "r²SCAN single point with band energies, 4 runs (8 atoms, 75 k-points): from 9 s to 19 s (both of those: bands at 320 k-points) on 16 vCPUs (Intel Xeon), summing to 58 s.", "BoltzTraP2, band interpolation and Boltzmann transport (8 atoms, 7 bands, 482 irreducible k-points): 11 s on 4 vCPUs (AMD EPYC).", "Together these used 17 vCPU-minutes."]}}